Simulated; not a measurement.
{"formula": "Sr2IrZn2", "space_group": "C2/m", "property": "plasma frequency and Fermi velocity", "method": {"name": "r²SCAN", "program": "The DFT code and BoltzTraP2 26.3.1", "known_error": "In our tests on 28 metals, its plasma frequencies missed the measured ones by 13% in the median and were mostly too high, most of all in the magnets Fe and FeSn, at 1.7 and 2.6 times the measured."}, "notes": ["BoltzTraP2 interpolated the bands from 1713 irreducible k-points. The sums over the Fermi surface are at 300 K, without spin–orbit coupling. The plasma frequency is Drude's, unscreened. All electrons are taken to have one mean free path λ, which isn't calculated. Correlations that make electrons heavier are left out."], "structure": {"cell": {"a": 11.338, "b": 4.34, "c": 11.38, "beta": 114.43}, "sites": [["Sr", "4i", 0.0018, 0, 0.1605], ["Sr", "4i", 0.2012, 0, 0.628], ["Ir", "4i", 0.3019, 0, 0.1726], ["Zn", "4i", 0.3021, 0, 0.9444], ["Zn", "4i", 0.4999, 0, 0.6173]], "relaxed_in": "r²SCAN", "starting_structure": "a calculated one from the Alexandria database"}, "values": {"plasma_frequency_eV": 2.86, "rms_fermi_velocity_1e5_m_per_s": 4.22, "resistivity_times_mean_free_path_1e-16_ohm_m2": 28.0, "lowest_plasma_frequency_eV": 2.21, "highest_plasma_frequency_eV": 3.2, "resistivity_times_mean_free_path_along_best_axis_1e-16_ohm_m2": 21.3, "resistivity_times_mean_free_path_along_worst_axis_1e-16_ohm_m2": 43.1}, "ground_state": {"method": "r²SCAN", "program": "dft", "energy_above_hull_meV_per_atom": 6, "magnetic_order": "none"}, "notes_on_the_results": {"notes": ["The plasma frequency is 3.20 eV along b, 3.07 at 2° from the normal to the ab plane and 2.21 at 2° from a, with a root mean square of 2.86. On their own k-mesh, these sums have 0.45 states per eV and atom at the Fermi level.", "The resistivity times λ is 21.3 × 10⁻¹⁶ Ω m² along b, 27.1 normal to the ab plane and 43.1 along a, with a harmonic mean of 28.0."]}, "run_times": {"this_property": ["r²SCAN single point with band energies, 7 runs (10 atoms, 200 k-points): from 12 s (bands at 82 k-points) to 47 s (bands at 1,713 k-points) on 16 vCPUs (AMD EPYC), summing to 3.0 min.", "BoltzTraP2, band interpolation and Boltzmann transport, 4 runs (10 atoms, 7 bands): from 3 s (82 irreducible k-points) to 12 s (1,713 irreducible k-points) on 4 vCPUs, summing to 22 s.", "Together these used 50 vCPU-minutes."]}}